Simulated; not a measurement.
{"formula": "HgS", "space_group": "F-43m", "property": "point defect", "of": {"defect": "F on S's site"}, "method": {"name": "r²SCAN+rVV10 supercell at one k-point, searched from several starting structures in PBEsol, corrected for its size, and set against HSE06's band edges", "program": "VASP 6.6.1, with our DFT code for the band edges and the permittivity, and pydefect 0.10.1 for the correction", "known_error": "Twenty donors' levels were 0.15 eV from measured ones on average, but the seven deeper than 0.1 eV were 0.4 off and the worst 1.4; formation energies were 0.5 eV off for Schottky and Frenkel pairs, nearly all in halides, and a like calculation of neutral oxygen vacancies was 0.8 eV off; those tests had no host whose gap r²SCAN closes."}, "notes": ["F₂ is taken as no richer than at 1000 K and 1 bar, and all else is at 0 K.", "The remaining notes are on the crystal's structure and ground state.", "A real form can lie above another if it is made at high pressure or temperature. DFT can also misrank two forms, as r²SCAN puts rutile above anatase, and hcp Co above bcc."], "caution": "Some of these results are doubtful; see the notes after them.", "values": {"host_band_gap_eV": 0.39, "stable_charges": [1, 0], "transition_levels": [{"charges": "+1/0", "above_valence_band_eV": 0.39, "below_conduction_band_eV": 0.0, "kind": "shallow donor"}], "formation_energy_with_fermi_level_at_valence_band_top_eV": {"+1": 0.1, "0": 0.49}, "formation_energy_with_fermi_level_in_mid_gap_eV": 0.3, "growth_for_these_energies": {"favours_the_defect": "most", "chemical_potentials_from_elements_at_0_K_eV": {"F": -2.83, "S": -0.4}, "in_equilibrium_with": ["elemental Hg", "solid Hg₃S₂F₂ from the Materials Project"]}}, "structure": {"cell": {"a": 5.895}, "sites": [["Hg", "4a", 0, 0, 0], ["S", "4c", 0.25, 0.25, 0.25]], "relaxed_in": "r²SCAN+rVV10", "starting_structure": "a measured one from the Crystallography Open Database"}, "ground_state": {"method": "r²SCAN+rVV10", "program": "our DFT code", "energy_above_hull_meV_per_atom": 42, "magnetic_order": "none"}, "notes_on_the_results": {"notes": ["Charges from +1 to −1 were calculated, in a supercell of 54 atoms whose images lie 12.5 Å apart. There, at one mean-value k-point, away from Γ, VASP relaxed nine defect structures with PBEsol, and then, with r²SCAN+rVV10, the best at each charge that the defect held. A relaxation stops, often at its first step in the second functional, once it is predicted to gain under 4 meV more in the first or 8 meV in the second, and that gain is counted. One that runs out of steps may have up to 50 meV left. The size correction (after Kumagai and Oba) uses a static permittivity of 18.9, from our DFT code's perturbation theory with r²SCAN. That functional gives this crystal next to no gap, so the permittivity is a rough one, from a coarse k-mesh that avoids the points of high symmetry, and with the response to a field in HSE06.", "Aligned by the mean electrostatic potential, HSE06's valence-band top lies 0.32 eV below r²SCAN+rVV10's, and its conduction-band bottom 0.07 eV above r²SCAN+rVV10's, whose gap is 0.00 eV with the supercell's settings. Since its bands meet or nearly do, r²SCAN+rVV10's edges needn't be the same states as HSE06's, so whatever rests on them is rough. Spin–orbit coupling is left out, and may narrow that gap by up to a few tenths of an eV. Unless it is said below, a deep level stays put while those edges move, so its depth changes by that edge's shift.", "The level (+1/0) is shallow: no deeper state of its electron was found by a search that began in PBEsol, and a hydrogen-like model with a calculated band mass of 0.078 free-electron masses binds it by under 0.01 eV.", "At a charge of +1, it has 2 Hg at 2.33 Å, where S had 4 Hg at 2.55 Å (of which 2 Hg are now 3.24 to 3.37 Å away), and lies 0.4 Å off the site.", "At a charge of −1 the extra electrons spread widely from each of the search's usual starting structures that settled in PBEsol, whose conduction band lies too low. So four distorted starting structures were relaxed again at a k-point where that band lies 0.70 eV higher. The lowest structure that kept those electrons localised was relaxed in r²SCAN+rVV10 at the usual k-point, and kept them there too.", "With the Fermi level at the valence-band top, the formation energy is 2.01 eV at a charge of −1. By these runs that charge is never stable, and in a larger cell the defect may not keep it.", "With so narrow a gap in r²SCAN the bands are far from parabolic, so the band mass is rough, and so is a shallow level's depth. Only the nearest neighbours are listed, so longer bonds may be left out.", "The remaining notes are on the crystal's structure and ground state.", "The crystal lies 42 meV per atom above another structure of this formula, a measured one (COD 9012082) in space group P3_221.", "The ground state's bands, in r²SCAN+rVV10, touch or overlap only slightly, and that functional can close a real gap."]}, "run_times": {"this_property": ["Our DFT code, r²SCAN single point, 2 runs (2 atoms): 3 s (6×6×6 k-mesh) and 6 s (16×16×16 k-mesh) on 4 vCPUs (AMD EPYC).", "Our DFT code, r²SCAN single point with band energies, 4 runs (2 atoms): from 3 s (1,024 k-points, bands at 2 k-points) to 8 s (1,024 k-points, bands at 413 k-points) on 4 vCPUs (AMD EPYC), summing to 21 s.", "Our DFT code, HSE06 single point (2 atoms, 7×7×7 k-mesh): 6 s on 16 vCPUs (AMD EPYC).", "Our DFT code, HSE06 single point with band energies, 2 runs (2 atoms, 7×7×7 k-mesh, bands at 2 k-points): 10 to 11 s each on 16 vCPUs (AMD EPYC).", "Our DFT code, r²SCAN DFPT permittivity and Born charges with their ground state, stopped by an error (2 atoms, 6×6×6 k-mesh): 4 s on 16 vCPUs (AMD EPYC).", "Our DFT code, HSE06 DFPT permittivity and Born charges with their ground state (2 atoms, 6×6×6 k-mesh): 3.8 min on 16 vCPUs (AMD EPYC).", "Our DFT code, r²SCAN DFPT Γ-point phonons with their ground state (2 atoms, 6×6×6 k-mesh): 19 s on 4 vCPUs (AMD EPYC).", "pydefect, finite-size charge corrections, 9 runs: 2 to 3 s each on 4 vCPUs (AMD EPYC), summing to 24 s.", "Its runs, timed or not, include those on the perfect crystal, and any on an element, but not those behind its hull of competing phases."]}}